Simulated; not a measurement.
{"formula": "Sc3Cu2In3", "space_group": "P-62m", "property": "relaxed structure and formation energy", "method": {"name": "r²SCAN", "program": "dft", "known_error": "On alloys and other crystals with few anions or none in our tests, it missed measured formation enthalpies by 0.05 eV per atom and volumes by 1.5% on average."}, "notes": ["A learned potential took the relaxation's first steps, and DFT finished it. No distortion of lower symmetry was looked for, except any that an order of spins or orbitals brings, so the crystal may be unstable against one.", "The hull is built from a list of measured and predicted phases of these elements, in the same method. Most of those were relaxed by a learned potential and then loosely by DFT, which in a few left the potential's cell as it was.", "In our tests the cohesive energies of 22 transition metals missed by 0.4 eV per atom on average, and a compound carries its elements' errors in proportion.", "The states at the Fermi level are averaged over about 0.1 eV.", "The formation energy is relative to hcp Sc (ferromagnetic in r²SCAN, unlike the real metal; the moments lower it by about 40 meV per atom), fcc Cu and tetragonal In.", "Our list of phases has no other structure of this formula, so none was compared."], "structure": {"cell": {"a": 7.238, "c": 3.475}, "sites": [["Sc", "3f", 0.4138, 0, 0], ["Cu", "2d", "1/3", "2/3", 0.5], ["In", "3g", 0.7567, 0, 0.5]], "relaxed_in": "r²SCAN", "before_relaxation": {"source": "a calculated one from the Alexandria database", "space_group": "P-62m", "cell": {"a": 7.314, "c": 3.483}, "sites": [["Sc", "3f", 0.4121, 0, 0], ["Cu", "2d", "1/3", "2/3", 0.5], ["In", "3g", 0.7553, 0, 0.5]]}}, "values": {"formation_energy_eV_per_atom": -0.44, "energy_above_hull_meV_per_atom": 22, "cohesive_energy_eV_per_atom": 3.82, "band_gap_eV": 0.0, "states_at_fermi_level_per_eV_per_atom": 0.51, "unenhanced_sommerfeld_coefficient_mJ_per_K2_per_mol_of_atoms": 1.2, "density_g_per_cm3": 6.39, "volume_Å3_per_atom": 19.71, "magnetic_order": "none", "dimensions_of_bonding": 3, "is_polar": false, "nearest_neighbours_Å": {"Sc–Cu": 2.79, "Cu–In": 2.8}, "neighbours": {"Sc": "4 Cu at 2.79 Å, 6 In (2 at 3.03 and 4 at 3.13 Å) and 2 Sc at 3.47 Å", "Cu": "6 Sc at 2.79 Å and 3 In at 2.80 Å", "In": "2 Cu at 2.80 Å, 6 Sc (2 at 3.03 and 4 at 3.13 Å) and 4 In (2 at 3.05 and 2 at 3.47 Å)"}, "shortest_distances_of_other_pairs_Å": {"Cu–Cu": 3.47}, "lowest_mixture_of_other_formulas": [{"formula": "ScCuIn", "space_group": "P-62m", "share_of_atoms": 0.75, "formation_energy_eV_per_atom": -0.431, "structure_is_by_analogy": true}, {"formula": "ScIn", "space_group": "P4/mmm", "share_of_atoms": 0.25, "formation_energy_eV_per_atom": -0.556, "structure_is_from": "the Materials Project"}], "energy_above_that_mixture_meV_per_atom": 22}, "notes_on_the_results": {"notes": ["The relaxed crystal is itself among the listed phases, one from Alexandria.", "No lower state came from starting with parallel or opposed spins."]}, "run_times": {"relaxation_and_ground_state": ["The learned potential PET-MAD, first guess at the structure, which DFT may not use (8 atoms): 11 s on 4 vCPUs (AMD EPYC).", "r²SCAN single point, 9 runs: from 8 s (8 atoms, 250 k-points, light settings) to 73 s (8 atoms, 250 k-points, spin-polarised, light settings) on 4 vCPUs (AMD EPYC), summing to 4.3 min.", "r²SCAN single point, 3 runs (16 atoms, 180 k-points, spin-polarised, light settings): 52 to 66 s each on 16 vCPUs (Intel Xeon), summing to 2.9 min.", "r²SCAN relaxation (8 atoms, 275 k-points, 5 steps): 46 s on 4 vCPUs (AMD EPYC).", "r²SCAN relaxation (8 atoms, 686 k-points, 5 steps): 41 s on 16 vCPUs (Intel Xeon).", "r²SCAN single point with band energies (8 atoms, 396 k-points, bands at 140 k-points): 33 s on 4 vCPUs (AMD EPYC).", "Together these used 80 vCPU-minutes."]}}